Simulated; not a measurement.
{"formula": "PdAuZn5", "space_group": "P4/mmm", "property": "relaxed structure and formation energy", "method": {"name": "r²SCAN", "program": "dft", "known_error": "On alloys and other crystals with few anions or none in our tests, it missed measured formation enthalpies by 0.05 eV per atom and volumes by 1.5% on average. Its competing phases and elements may have used any of our builds. Put on one zero, their energies agreed within 0.13 meV per atom in nine of ten, but about one magnetic run in fifty ended in another state."}, "notes": ["A learned potential took the relaxation's first steps, and DFT finished it. No distortion of lower symmetry was looked for, except any that an order of spins or orbitals brings, so the crystal may be unstable against one.", "The values with spin–orbit coupling rest on a further run, with no atom moved. All the others leave it out.", "The hull is built from a list of measured and predicted phases of these elements, in the same method. Most of those were relaxed by a learned potential and then loosely by DFT, which in a few left the potential's cell as it was.", "In our tests the cohesive energies of 22 transition metals missed by 0.4 eV per atom on average, and a compound carries its elements' errors in proportion.", "The states at the Fermi level are averaged over about 0.1 eV.", "A label such as Zn1 counts that element's sites, in the structure's order.", "The formation energy is relative to fcc Pd (ferromagnetic in r²SCAN, unlike the real metal; the moments lower that metal by about 10 meV per Pd atom), fcc Au and hcp Zn.", "Our list of phases has no other structure of this formula, so none was compared."], "structure": {"cell": {"a": 4.469, "c": 5.539}, "sites": [["Pd", "1a", 0, 0, 0], ["Au", "1d", 0.5, 0.5, 0.5], ["Zn", "1b", 0, 0, 0.5], ["Zn", "4i", 0, 0.5, 0.2324]], "relaxed_in": "r²SCAN", "before_relaxation": {"source": "a calculated one from the Alexandria database", "space_group": "P4/mmm", "cell": {"a": 4.542, "c": 5.599}, "sites": [["Pd", "1a", 0, 0, 0], ["Au", "1d", 0.5, 0.5, 0.5], ["Zn", "1b", 0, 0, 0.5], ["Zn", "4i", 0, 0.5, 0.2323]]}}, "values": {"formation_energy_eV_per_atom": -0.23, "energy_above_hull_meV_per_atom": 70, "cohesive_energy_eV_per_atom": 2.36, "band_gap_eV": 0.0, "states_at_fermi_level_per_eV_per_atom": 0.29, "unenhanced_sommerfeld_coefficient_mJ_per_K2_per_mol_of_atoms": 0.68, "density_g_per_cm3": 9.46, "volume_Å3_per_atom": 15.8, "magnetic_order": "none", "formation_energy_with_spin_orbit_eV_per_atom": -0.232, "band_gap_with_spin_orbit_eV": 0.0, "states_at_fermi_level_with_spin_orbit_per_eV_per_atom": 0.29, "dimensions_of_bonding": 3, "is_polar": false, "nearest_neighbours_Å": {"Zn–Zn": 2.57, "Pd–Zn": 2.58, "Au–Zn": 2.68}, "neighbours": {"Pd": "10 Zn (8 at 2.58 and 2 at 2.77 Å)", "Au": "12 Zn (8 at 2.68 and 4 at 3.16 Å)", "Zn1": "8 Zn at 2.68 Å, 2 Pd at 2.77 Å and 4 Au at 3.16 Å", "Zn2": "8 Zn at 2.57 to 3.16 Å, 2 Pd at 2.58 Å and 2 Au at 2.68 Å"}, "lowest_mixture_of_other_formulas": [{"formula": "PdZn3", "space_group": "I4/mmm", "share_of_atoms": 0.571, "formation_energy_eV_per_atom": -0.376, "structure_is_from": "the Materials Project"}, {"formula": "Au2Zn3", "space_group": "Cmcm", "share_of_atoms": 0.238, "formation_energy_eV_per_atom": -0.211, "structure_is_from": "Alexandria"}, {"formula": "AuZn3", "space_group": "Pm-3n", "share_of_atoms": 0.191, "formation_energy_eV_per_atom": -0.18, "structure_is_from": "the Materials Project"}], "energy_above_that_mixture_meV_per_atom": 70}, "notes_on_the_results": {"notes": ["No lower state came from starting with parallel spins."]}, "run_times": {"relaxation_and_ground_state": ["The learned potential PET-MAD, first guess at the structure, which DFT may not use (7 atoms): 17 s on 4 vCPUs (AMD EPYC).", "r²SCAN single point, 5 runs (7 atoms): from 6 s (288 k-points, light settings) to 12 s (288 k-points, spin-polarised, light settings) on 4 vCPUs (AMD EPYC), summing to 49 s.", "r²SCAN relaxation (7 atoms, 360 k-points, 5 steps): 12 s on 4 vCPUs (AMD EPYC).", "r²SCAN single point with band energies (7 atoms, 392 k-points, bands at 207 k-points): 13 s on 4 vCPUs (AMD EPYC).", "r²SCAN single point with density of states (7 atoms, 216 k-points, 1,728-point k-mesh for the density of states): 14 s on 4 vCPUs (AMD EPYC).", "r²SCAN+SOC single point with density of states (7 atoms, 216 k-points, 1,728-point k-mesh for the density of states): 20 s on 16 vCPUs (AMD EPYC).", "Together these used 12 vCPU-minutes."]}}